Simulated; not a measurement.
{"formula": "Ba2SiS4", "space_group": "Ama2", "property": "relaxed structure and formation energy", "method": {"name": "r²SCAN+rVV10", "program": "dft"}, "notes": ["A learned potential took the relaxation's first steps, and DFT finished it. No distortion of lower symmetry was looked for, except any that an order of spins or orbitals brings, so the crystal may be unstable against one.", "The hull is built from a list of measured and predicted phases of these elements, in the same method. Most of those were relaxed by a learned potential and then loosely by DFT, which in a few left the potential's cell as it was.", "A label such as Ba1 counts that element's sites, in the structure's order.", "The formation energy is relative to bcc Ba, diamond Si and orthorhombic S₈.", "The gap in r²SCAN+rVV10 is typically 20 to 30% too narrow, by our tests."], "caution": "Some of these results are doubtful; see the notes after them.", "values": {"formation_energy_eV_per_atom": -1.848, "energy_above_hull_meV_per_atom": 71, "cohesive_energy_eV_per_atom": 4.93, "band_gap_eV": 3.4, "gap_is_direct": false, "least_direct_gap_eV": 3.61, "density_g_per_cm3": 3.65, "volume_Å3_per_atom": 27.99, "magnetic_order": "none", "dimensions_of_bonding": 3, "is_polar": true, "nearest_neighbours_Å": {"Si–S": 2.13, "Ba–S": 2.97}, "neighbours": {"Ba1": "8 S at 2.99 to 3.60 Å", "Ba2": "7 S at 2.97 to 3.54 Å", "Si": "4 S (1 at 2.13, 2 at 2.14 and 1 at 2.15 Å) [SiS₄ tetrahedron, angles 105 to 112°]", "S1": "1 Si at 2.13 Å and 3 Ba (1 at 2.97 and 2 at 2.99 Å)", "S2": "1 Si at 2.15 Å and 4 Ba (1 at 3.15, 2 at 3.23 and 1 at 3.33 Å)", "S3": "1 Si at 2.14 Å and 4 Ba at 3.20 to 3.60 Å"}, "shortest_distances_of_other_pairs_Å": {"Ba–Si": 3.73}, "lowest_mixture_of_other_formulas": [{"formula": "Ba3SiS5", "space_group": "Pnma", "share_of_atoms": 0.771, "formation_energy_eV_per_atom": -2.054, "structure_is_from": "the Materials Project"}, {"formula": "BaSi2S5", "space_group": "Fd-3m", "share_of_atoms": 0.229, "formation_energy_eV_per_atom": -1.289, "structure_is_by_analogy": true}], "energy_above_that_mixture_meV_per_atom": 31}, "measured": ["Measured on Ba2SiS4 (orthorhombic, Pnma): density 3.936 g/cm³ (single crystal, X-ray density).", "Measured on Ba2SiS4 (orthorhombic, Pnma): density 3.93 g/cm³ (X-ray density)."], "structure": {"cell": {"a": 10.071, "b": 10.545, "c": 7.379}, "sites": [["Ba", "4a", 0, 0, 0], ["Ba", "4b", 0.25, 0.1798, 0.4483], ["Si", "4b", 0.25, 0.2804, 0.9633], ["S", "4b", 0.25, 0.0994, 0.8344], ["S", "4b", 0.25, 0.4167, 0.7469], ["S", "8c", 0.0751, 0.2939, 0.1256]], "relaxed_in": "r²SCAN+rVV10", "before_relaxation": {"source": "a calculated one from the Open Quantum Materials Database", "space_group": "Ama2", "cell": {"a": 10.181, "b": 10.721, "c": 7.46}, "sites": [["Ba", "4a", 0, 0, 0], ["Ba", "4b", 0.25, 0.1785, 0.4427], ["Si", "4b", 0.25, 0.2757, 0.9584], ["S", "4b", 0.25, 0.0966, 0.8284], ["S", "4b", 0.25, 0.4134, 0.746], ["S", "8c", 0.0764, 0.287, 0.1209]]}}, "notes_on_the_results": {"notes": ["Through its 8 S, Ba1 shares faces with 2 Ba, edges with 6 Ba and 2 Si, and corners with 4 Ba and 4 Si. Through its 7 S, Ba2 shares faces with 2 Ba, edges with 4 Ba and 2 Si, and corners with 6 Ba and 3 Si. Through its 4 S, Si shares edges with 4 Ba, and corners with 7 Ba.", "The crystal lies 71 meV per atom above another structure of this formula, one built by analogy with a form of Sr₂SiS₄, in space group P2_1/m. That structure has a formation energy of −1.919 eV per atom and 26.6 Å³ per atom, and is listed with 14 atoms in its primitive cell. On its own mesh of k-points, that structure's gap is 3.6 eV in r²SCAN+rVV10.", "Another structure of this formula, one from the Materials Project in space group Pnma, lies 67 meV per atom below the crystal.", "No moments survive from a start with parallel spins.", "The band gap is indirect, from the zone-boundary point k = (0.5, 0.5, 0.5) to a point near k = (0.33, 0, 0). The least direct gap lies at Γ. Here k is in the reciprocal axes of the conventional cell."], "on_the_method": {"known_error": "On compounds with a large volume per atom in our tests, it missed measured formation enthalpies by 0.06 eV per atom and volumes by 1.7% on average. Its competing phases and elements may have used any of our builds. Put on one zero, their energies agreed within 0.13 meV per atom in nine of ten, but about one magnetic run in fifty ended in another state."}}, "run_times": {"relaxation_and_ground_state": ["The learned potential PET-MAD, first guess at the structure, which DFT may not use (14 atoms): 15 s on 4 vCPUs (AMD EPYC).", "r²SCAN+rVV10 single point, 2 runs (14 atoms): 19 s (32 k-points, spin-polarised) and 35 s (96 k-points) on 4 vCPUs.", "r²SCAN+rVV10 relaxation (14 atoms, 32 k-points, 5 steps): 9 s on 16 vCPUs (AMD EPYC).", "r²SCAN+rVV10 single point with band energies, 2 runs (14 atoms, 32 k-points): 9 s (bands at 27 k-points) and 11 s (bands at 56 k-points) on 16 vCPUs (AMD EPYC).", "Together these used 12 vCPU-minutes."]}}